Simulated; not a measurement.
{"formula": "Ti4NiRu3", "space_group": "Pmmm", "property": "magnetic moments under pressure", "method": {"name": "r²SCAN, from cells of slightly less and more volume with the shape and atoms relaxed, at 0 K", "program": "dft", "known_error": "In our tests of r²SCAN on three strongly magnetic metals, the net moment's fall with pressure was within 12% of the measured one in two of them, but three times too small in YFe₂, and in 29 crystals whose d ln m/d ln V was 1 or more, another meta-GGA found no magnetic order in half, and typically differed by a factor of two in the rest."}, "notes": ["The remaining notes are on the crystal's structure and ground state.", "r²SCAN can give a metal moments that are too large, or that the real one lacks, and can choose the wrong order."], "values": {"log_moment_slope_with_log_volume": 1.25, "hydrostatic_bulk_modulus_GPa": 210}, "structure": {"cell": {"a": 3.072, "b": 4.301, "c": 8.607}, "sites": [["Ti", "1a", 0, 0, 0], ["Ti", "1c", 0, 0, 0.5], ["Ti", "2r", 0, 0.5, 0.2474], ["Ni", "1f", 0.5, 0.5, 0], ["Ru", "1h", 0.5, 0.5, 0.5], ["Ru", "2s", 0.5, 0, 0.2471]], "relaxed_in": "r²SCAN", "starting_structure": "a calculated one from the Alexandria database"}, "ground_state": {"method": "r²SCAN", "program": "dft", "energy_above_hull_meV_per_atom": 31, "magnetic_order": "antiferromagnetic"}, "notes_on_the_results": {"notes": ["With 2% less and more volume (steps of 0.02 in ln V), and the shape and atoms relaxed, in the same magnetic order, the pressure changes by +4.38 and −4.03 GPa, which is a bulk modulus of 210 GPa. Each 1% of volume changes a by 0.32%, b by 0.34% and c by 0.34%.", "The integral of the spin density's size, which is 0.18 μB per atom, changes by −2.55% when squeezed and by +2.44% when stretched, so d ln m/d ln V is 1.25."]}, "run_times": {"this_property": ["r²SCAN relaxation in a fixed cell, 6 runs (16 atoms, 384 k-points, spin-polarised): from 33 s (3 steps) to 48 s (2 steps) on 16 vCPUs, summing to 4.1 min."]}}